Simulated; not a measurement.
{"formula": "BaI2", "space_group": "Pnma", "property": "relaxed structure and ground state", "method": {"name": "r²SCAN", "program": "ABINIT 10.8.3", "in_general": "The crystal is relaxed with density functional theory in ABINIT, a plane-wave PAW code, using r²SCAN, a meta-GGA functional, with spin. DFT starts from a learned potential's guess (PET-MAD or PET-OMat) where that lies near the starting structure, and from the starting structure too where the guess goes far. A few collinear magnetic orders are tried wherever a moment survives, and the relaxation keeps the starting symmetry unless such an order lowers it. All this is at 0 K, for perfectly ordered crystals, without zero-point energy, spin–orbit coupling, a Hubbard U or long-range dispersion forces. ABINIT's PAW files are the JTH set, which was made with PBE.", "caveats": ["Spin–orbit coupling, which is left out, may narrow this gap. In our tests on 207 iodides, pooled over methods from PBE and r²SCAN to hybrids and G₀W₀, it took 0.2 eV off the gap in the median, and up to 0.5."]}, "values": {"volume_Å3_per_atom": 43.56, "density_g_per_cm3": 4.97, "formation_energy_eV_per_atom": -2.08, "band_gap_eV": 3.82, "least_direct_gap_eV": 3.83, "magnetic_order": "none"}, "structure": {"cell": {"a": 8.995, "b": 5.377, "c": 10.807}, "sites": [["Ba", "4c", 0.2471, 0.25, 0.1163], ["I", "4c", 0.0239, 0.25, 0.8338], ["I", "4c", 0.1428, 0.25, 0.4281]], "relaxed_in": "r²SCAN", "starting_structure": "a measured one from the Crystallography Open Database", "before_relaxation": {"space_group": "Pnma", "cell": {"a": 8.922, "b": 5.304, "c": 10.695}, "sites": [["Ba", "4c", 0.2366, 0.25, 0.1215], ["I", "4c", 0.029, 0.25, 0.8387], ["I", "4c", 0.1393, 0.25, 0.4265]]}}, "measured": ["Measured at an unlisted temperature: a = 8.922 Å, b = 5.304 Å and c = 10.695 Å (Brackett et al., Journal of Physical Chemistry 67, 2132, 1963; COD 1527184). The relaxed volume is 3.3% larger. In the measured cell, the relaxed fractional coordinates put every atom within 0.11 Å of its measured place."], "notes_on_the_results": {"notes": ["Relaxed BaI₂: space group Pnma, 12 atoms in the primitive cell, 43.56 Å³ per atom, 4.97 g/cm³", "Neighbours: Ba has 9 I (7 at 3.50 to 3.67 and 2 at 4.12 Å). I1 has 5 Ba (1 at 3.65, 2 at 3.67 and 2 at 4.12 Å). I2 has 4 Ba (1 at 3.50, 2 at 3.51 and 1 at 3.59 Å).", "Formation energy: −2.080 eV per atom, from bcc Ba (space group Im-3m) and solid I₂ (space group Cmce).", "Magnetism: no moments survive from a start with parallel spins.", "Band gap (r²SCAN): 3.82 eV, indirect, from a point near k = (0.38, 0.23, 0) to Γ. The least direct gap is 3.83 eV, at Γ. Spin–orbit coupling, which is left out, may narrow this gap. In our tests on 207 iodides, pooled over methods from PBE and r²SCAN to hybrids and G₀W₀, it took 0.2 eV off the gap in the median, and up to 0.5. Here k is in the reciprocal axes of the conventional cell."]}, "run_times": {"this_calculation": ["ABINIT, r²SCAN single point (12 atoms, 12 k-points, spin-polarised, light settings): 4.2 min on 16 vCPUs (AMD EPYC).", "The learned potential PET-OMat, finite-difference Hessian to precondition DFT's relaxation, 2 runs (12 atoms): 10 to 13 s each on 4 vCPUs (AMD EPYC).", "ABINIT, r²SCAN relaxation, 2 runs (12 atoms): 11 min (12 k-points, 4 steps) and 13 min (54 k-points, 3 steps) on 16 vCPUs (AMD EPYC).", "ABINIT, r²SCAN single point with band energies (12 atoms, 24 k-points, bands at 82 k-points): 20 min on 16 vCPUs (AMD EPYC).", "Together these used 13 vCPU-hours."]}}